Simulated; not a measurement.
{"formula": "Rb2As3", "space_group": "Fmmm", "property": "phonon spectrum", "method": {"name": "harmonic phonons by finite displacements in r²SCAN+rVV10", "program": "The DFT code for the forces and phonopy 4.13 for the interpolation, with our own scripts for the force constants and sums", "known_error": "In our tests of r²SCAN on insulators without moments, the highest optical frequency at Γ, without any longitudinal shift, was typically 1.3% from the measured one (91 crystals) and the entropy at 298 K 1.2% (62), with nine in ten within about 6 and 4%, but one soft polar mode was 30% too low."}, "notes": ["The force constants are from frozen waves at 5 distinct wavevectors, on a superlattice that is at least 13 Å across.", "The LO–TO splitting is from Born charges and ε∞ found by perturbation theory with r²SCAN.", "The sums over the modes are given whether or not the crystal survives to each temperature, and leave out anharmonicity and thermal expansion.", "An instability between the calculated wavevectors could be missed, as could a weak one to a uniform strain.", "The Debye temperature is that of a Debye spectrum with the same mean frequency, and can lie far from the usual one, which rests on the sound waves.", "The dispersion's lines are in the reciprocal axes of the conventional cell, and run from Γ up to the wave that doubles the primitive cell. A point with * is interpolated, which is least sure for the lowest branches, and can make a real mode imaginary. At ζ = 0 the longitudinal modes have their shift for that direction.", "Wavevectors q are in the reciprocal axes of the conventional cell."], "caution": "The crystal's structure or ground state is in some doubt; see the notes after the results.", "structure": {"cell": {"a": 9.049, "b": 10.098, "c": 15.087}, "sites": [["Rb", "8f", 0.25, 0.25, 0.25], ["Rb", "8h", 0, 0.2364, 0], ["As", "8i", 0, 0, 0.341], ["As", "16n", 0.2282, 0, 0.4209]], "relaxed_in": "r²SCAN+rVV10", "starting_structure": "a calculated one from the Materials Project"}, "values": {"has_imaginary_modes": false, "highest_frequency_cm-1": 288, "optical_frequencies_at_gamma_cm-1": [19, 48, 49, 54, 56, 59, 66, 69, 69, 76, 81, 86, 88, 91, 96, 98, 107, 109, 110, 114, 198, 201, 215, 217, 278, 286, 288], "frequencies_at_zone_boundary_cm-1": {"q = (0, 0, 1)": [21, 23, 31, 38, 38, 41, 54, 61, 61, 62, 70, 74, 80, 83, 86, 90, 94, 96, 103, 104, 108, 109, 111, 199, 200, 213, 220, 279, 285, 287], "q = (1/2, 1/2, 1/2)": [25, 25, 30, 42, 50, 56, 59, 61, 61, 67, 69, 73, 74, 78, 83, 89, 95, 97, 98, 101, 106, 110, 112, 198, 200, 216, 218, 278, 286, 287], "q = (0, 1, 0)": [26, 38, 48, 48, 49, 51, 58, 64, 68, 68, 69, 71, 73, 74, 81, 83, 90, 99, 100, 100, 104, 108, 112, 197, 201, 216, 219, 278, 286, 288], "q = (1, 0, 0)": [27, 37, 48, 50, 53, 54, 56, 56, 65, 66, 68, 74, 79, 81, 87, 87, 91, 92, 93, 95, 101, 112, 112, 197, 199, 215, 219, 279, 286, 287]}, "dispersion_cm-1": {"(ζ, 0, 0)": {"ζ = 0": [0, 0, 0, 19, 48, 49, 56, 58, 59, 67, 69, 69, 76, 81, 86, 91, 96, 98, 98, 107, 109, 110, 114, 198, 201, 217, 219, 277, 286, 288], "ζ = 1/2*": [23, 24, 32, 41, 49, 53, 55, 56, 64, 66, 70, 73, 76, 81, 85, 88, 91, 97, 98, 102, 105, 111, 113, 198, 200, 215, 218, 278, 286, 287], "ζ = 1": [27, 37, 48, 50, 53, 54, 56, 56, 65, 66, 68, 74, 79, 81, 87, 87, 91, 92, 93, 95, 101, 112, 112, 197, 199, 215, 219, 279, 286, 287]}, "(0, ζ, 0)": {"ζ = 0": [0, 0, 0, 19, 48, 49, 54, 56, 59, 67, 69, 70, 76, 81, 86, 88, 91, 97, 98, 107, 110, 114, 128, 198, 201, 215, 217, 277, 286, 288], "ζ = 1/2*": [23, 26, 30, 46, 49, 52, 52, 58, 59, 63, 68, 73, 74, 78, 83, 86, 95, 98, 98, 100, 110, 112, 120, 198, 201, 217, 217, 278, 286, 288], "ζ = 1": [26, 38, 48, 48, 49, 51, 58, 64, 68, 68, 69, 71, 73, 74, 81, 83, 90, 99, 100, 100, 104, 108, 112, 197, 201, 216, 219, 278, 286, 288]}, "(0, 0, ζ)": {"ζ = 0": [0, 0, 0, 19, 48, 49, 54, 56, 59, 67, 69, 69, 76, 86, 88, 91, 96, 98, 99, 107, 109, 110, 114, 198, 201, 215, 220, 277, 286, 288], "ζ = 1/2*": [13, 16, 22, 27, 44, 50, 51, 57, 59, 66, 71, 71, 77, 86, 89, 92, 93, 97, 100, 106, 108, 111, 112, 199, 200, 214, 220, 278, 286, 288], "ζ = 1": [21, 23, 31, 38, 38, 41, 54, 61, 61, 62, 70, 74, 80, 83, 86, 90, 94, 96, 103, 104, 108, 109, 111, 199, 200, 213, 220, 279, 285, 287]}}, "density_of_states": {"bin_width_cm-1": 20, "percent_of_modes": [1, 9, 16, 19, 18, 13, 0, 0, 0, 5, 8, 0, 0, 3, 7]}, "mean_frequency_cm-1": 111, "mean_frequency_by_element_cm-1": {"Rb": 72, "As": 137}, "debye_temperature_of_the_mean_frequency_K": 214, "widest_gap_cm-1": 69, "branch_groups": [{"branches": 23, "range_cm-1": [0, 128], "kinetic_energy_percent": {"Rb": 52, "As": 48}}, {"branches": 2, "range_cm-1": [197, 201], "kinetic_energy_percent": {"As": 99}}, {"branches": 2, "range_cm-1": [213, 220], "kinetic_energy_percent": {"As": 100}}, {"branches": 1, "range_cm-1": [277, 279], "kinetic_energy_percent": {"As": 100}}, {"branches": 2, "range_cm-1": [285, 288], "kinetic_energy_percent": {"As": 100}}], "zero_point_energy_meV_per_atom": 20.7, "vibrational_free_energy_meV_per_atom": {"50 K": 19, "100 K": 10, "200 K": -21, "298 K": -64, "600 K": -239, "1000 K": -531}, "vibrational_entropy_J_per_K_mol_atoms": {"50 K": 10.2, "100 K": 21.9, "200 K": 37.0, "298 K": 46.4, "600 K": 63.6, "1000 K": 76.2}, "isochoric_heat_capacity_J_per_K_mol_atoms": {"50 K": 13.7, "100 K": 19.7, "200 K": 23.2, "298 K": 24.1, "600 K": 24.7, "1000 K": 24.9}, "isochoric_specific_heat_at_298_K_J_per_g_K": 0.305, "mean_on_site_force_constant_N_per_m": {"Rb": 29, "As": 118}, "rms_displacement_along_one_axis_at_298_K_Å": {"Rb": 0.164, "As": 0.171}, "rms_displacement_along_one_axis_at_0_K_Å": {"Rb": 0.056, "As": 0.054}, "rms_displacement_by_axis_at_298_K_Å": {"Rb": {"a": 0.171, "b": 0.15, "c": 0.171}, "As": {"a": 0.139, "b": 0.217, "c": 0.146}}}, "ground_state": {"method": "r²SCAN+rVV10", "program": "dft", "energy_above_hull_meV_per_atom": 0, "magnetic_order": "none"}, "notes_on_the_results": {"notes": ["The optical frequencies at Γ are without the shift of the longitudinal modes, which takes none above the highest.", "The zone's boundary is listed only where a wave doubles the cell. The softest mode there has 68% of its kinetic energy on As and 32% on Rb, and moves the atoms mostly along a.", "The remaining notes are on the crystal's structure and ground state.", "At its size, the gap in r²SCAN+rVV10 is typically 20 to 40% too narrow, by our tests, and can be under half the real one."]}, "run_times": {"this_property": ["r²SCAN+rVV10 single point, 41 runs: from 11 s (10 atoms, 6×6×6 k-mesh) to 52 s (20 atoms, 108 k-points) on 16 vCPUs (AMD EPYC), summing to 27 min.", "r²SCAN DFPT permittivity and Born charges with their ground state (10 atoms, 128 k-points, further k-points of its own for the field's response): 56 s on 16 vCPUs (AMD EPYC).", "phonopy, phonon spectrum and thermal properties from given force constants (10 atoms): 3 s on 4 vCPUs (AMD EPYC).", "phonopy, phonon density of states from given force constants (10 atoms): 2 s on 4 vCPUs (AMD EPYC).", "phonopy, phonon dispersion from given force constants (10 atoms): 2 s on 4 vCPUs (AMD EPYC).", "Together these used 7.3 vCPU-hours."]}}